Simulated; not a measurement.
{"formula": "Cr3FeRh12", "space_group": "P4/mmm", "property": "magnetic ground state among collinear orders", "method": {"name": "r²SCAN", "program": "dft", "known_error": "On metals of V to Ni other than oxides and halides in our tests, it told rightly whether a magnet has a net moment or is an antiferromagnet in 82 of 96, made strong magnets' net moments 14% too large on average, and gave moments to 13 of 22 that have no magnetic order. Its competing phases and elements may have used any of our builds. Put on one zero, their energies agreed within 0.13 meV per atom in nine of ten, but about one magnetic run in fifty ended in another state."}, "notes": ["The moments are spins alone, and a site's is that within a sphere whose radius is about 0.4 of its atom's shortest bond.", "A label such as Cr1 counts that element's sites, in the structure's order.", "The polarisation is averaged over about 0.1 eV.", "Moments that are too large can reverse the polarisation's sign, as they do in iron.", "r²SCAN puts the magnetic metals Cr, Fe and Co too low in energy beside many of their compounds, so one that has been made can seem unstable, most of all where that element is among its competing phases.", "In our tests r²SCAN made most magnetic metals' net moments too large, a few by over half. A weak moment can be several times too large, and even a large one may not be real."], "caution": "Some of these results are doubtful; see the notes after them.", "structure": {"cell": {"a": 3.783, "c": 15.139}, "sites": [["Cr", "1a", 0, 0, 0], ["Cr", "2g", 0, 0, 0.2492], ["Fe", "1b", 0, 0, 0.5], ["Rh", "1c", 0.5, 0.5, 0], ["Rh", "1d", 0.5, 0.5, 0.5], ["Rh", "2h", 0.5, 0.5, 0.2506], ["Rh", "4i", 0, 0.5, 0.1255], ["Rh", "4i", 0, 0.5, 0.3751]], "relaxed_in": "r²SCAN", "starting_structure": "a calculated one from the Alexandria database"}, "values": {"magnetic_order": "ferrimagnetic", "kind_of_order_is_decided_in_this_method": true, "net_moment_μB_per_formula_unit": 1.54, "magnetisation_T": 0.083, "site_moments_μB": {"Cr1": 2.77, "Cr2": 2.71, "Fe": -3.32, "Rh1": -0.39, "Rh2": -0.35, "Rh3": -0.27, "Rh4": -0.36, "Rh5": -0.32}, "spin_polarisation_at_fermi_level_percent": 25, "list_of_orders": [{"order": "the ground state's order (spins opposed in all of the Cr2–Fe pairs at 3.76 Å, none of the Cr1–Cr1 pairs at 3.78 Å and none of the Cr1–Cr2 pairs at 3.80 Å)", "energy_meV_per_magnetic_atom": -56}, {"order": "spins opposed in none of the Cr2–Fe pairs at 3.76 Å, all of the Cr1–Cr1 pairs at 3.78 Å and all of the Cr1–Cr2 pairs at 3.80 Å", "energy_meV_per_magnetic_atom": -46}, {"order": "spins opposed in half of the Cr2–Fe pairs at 3.76 Å, none of the Cr1–Cr1 pairs at 3.78 Å and half of the Cr1–Cr2 pairs at 3.80 Å", "energy_meV_per_magnetic_atom": -1.5}, {"order": "parallel spins", "energy_meV_per_magnetic_atom": 0}]}, "ground_state": {"method": "r²SCAN", "program": "dft", "energy_above_hull_meV_per_atom": 7}, "notes_on_the_results": {"notes": ["By their coarse meshes of k-points, the list's energies can be several meV off.", "Spins are parallel out to 3.77 Å, and opposed in all of the Cr2–Fe pairs at 3.80 Å and in none of the Cr1–Cr2 pairs at 5.34 Å.", "This is the lowest state found from 15 collinear starts. The list's distances and energies, per Cr or Fe atom, are from rougher runs with fewer k-points, on the structure relaxed from parallel spins. With the two compared states relaxed and with the full k-points, this state lies 59 meV per Cr or Fe atom below parallel spins. The list leaves out further states, from +6.7 up."]}}